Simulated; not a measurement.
{"formula": "LaCuO2", "space_group": "R-3m", "property": "point defect", "of": {"defect": "Cu vacancy"}, "method": {"name": "r²SCAN supercell at one k-point, searched from several starting structures in PBEsol, corrected for its size, and set against HSE06's band edges", "program": "VASP 6.6.1, with our DFT code for the band edges and the permittivity, and pydefect 0.10.1 for the correction", "known_error": "This sort of defect wasn't checked systematically, but donors' levels deeper than 0.1 eV were 0.4 eV from measured ones on average, and anion vacancies' 0.6 eV, and localised holes were up to 0.8 eV too deep; formation energies were 0.5 eV off for Schottky and Frenkel pairs, nearly all in halides, and a like calculation of neutral oxygen vacancies was 0.8 eV off."}, "notes": ["Charges from +1 to −1 were calculated, in a supercell of 48 atoms whose images lie 9.8 Å apart. There, at one mean-value k-point, away from Γ, VASP relaxed eight defect structures with PBEsol, and then, with r²SCAN, the best at each charge that the defect held. A relaxation stops, often at its first step in the second functional, once it is predicted to gain under 4 meV more in the first or 8 meV in the second, and that gain is counted. One that runs out of steps may have up to 50 meV left. The size correction (after Kumagai and Oba) uses a static permittivity of 8.3 to 14.2 by axis.", "The remaining notes are on the crystal's structure and ground state.", "r²SCAN binds monovalent Cu in oxides too weakly against divalent Cu and the metal, by about 0.1 eV for each Cu atom in our test against measurement. So it makes Cu₂O unstable against CuO and Cu, though the real one is stable.", "r²SCAN puts Cu's and Ag's filled d levels too high, so such a compound's gap is typically 0.8 to 1.5 eV too narrow, and can close."], "caution": "Some of these results are doubtful; see the notes after them.", "values": {"host_band_gap_eV": 3.87, "stable_charges": [0, -1], "further_charges_may_be_stable": true, "transition_levels": [{"charges": "0/-1", "above_valence_band_eV": 0.71, "below_conduction_band_eV": 3.16, "kind": "hole localised at the defect"}], "formation_energy_with_fermi_level_at_valence_band_top_eV": {"0": 2.02, "-1": 2.73}, "formation_energy_with_fermi_level_in_mid_gap_eV": 0.79, "growth_for_these_energies": {"favours_the_defect": "most", "chemical_potentials_from_elements_at_0_K_eV": {"Cu": 0.0}, "in_equilibrium_with": ["the phases into which the crystal would decompose, in its place", "solid La₂CuO₄ from the Materials Project"]}, "unpaired_electrons": {"0": 1, "-1": 0}, "capture_of_a_carrier": {"charge_before": 0, "captures": "electron", "zero_phonon_line_eV": 3.16, "relaxation_energy_eV": 0.55, "mean_phonon_energy_meV": 57, "huang_rhys_factor": 9.6, "classical_barrier_to_nonradiative_capture_eV": 3.09, "emission_peak_if_radiative_eV": 2.61, "emission_width_at_300_K_eV": 0.47}}, "structure": {"cell": {"a": 3.853, "c": 16.889}, "sites": [["La", "3a", 0, 0, 0], ["Cu", "3b", 0, 0, 0.5], ["O", "6c", 0, 0, 0.3937]], "relaxed_in": "r²SCAN", "starting_structure": "a measured one from the Crystallography Open Database"}, "ground_state": {"method": "r²SCAN", "program": "our DFT code", "energy_above_hull_meV_per_atom": 19, "magnetic_order": "none"}, "notes_on_the_results": {"notes": ["Aligned by the mean electrostatic potential, HSE06's valence-band top lies 0.89 eV below r²SCAN's, and its conduction-band bottom 0.22 eV above r²SCAN's, whose gap is 2.75 eV with the supercell's settings. Unless it is said below, a deep level stays put while those edges move, so its depth changes by that edge's shift.", "At the level (0/−1) the hole is localised on a single Cu (one with 2 O neighbours). Its energy is taken from the orbital that it empties, in the distorted cell with that orbital filled, since r²SCAN would spread it out, and moves with the valence-band top from r²SCAN to HSE06. It isn't known whether the defect can turn positive, since no starting structure put a second hole into the first one's distortion.", "At a charge of −1, its 2 nearest O (at first 1.79 Å away) move about 0.15 Å outwards. At a charge of 0 the defect has the localised hole. 69% of its orbital is on one Cu, with 24% in all on two O nearby. The Cu's 2 bonds to O, of 1.80 Å, shorten by 0.06 Å. Farther out, six La at 3.55 to 3.67 Å move most, by 0.08 Å outwards.", "These energies put the crystal 19 meV per atom above its competing phases of other formulas, which is within the functional's error, so it is taken as level with them, which narrows the chemical potentials' range or fixes them.", "At a charge of 0 the defect can capture an electron from the conduction-band bottom, which frees 3.16 eV. The atoms then move, by 2.5 amu^½ Å in mass-weighted distance, and give 0.55 eV to phonons, so the emission peaks at 2.61 eV. Of that relaxation, 0.23 eV is the correction for the cell's size, mostly for the ions' polarisation beyond it. The motion and its forces are only those within the cell. By the forces that set off that motion, the phonons' mean energy is 57 meV, and so the Huang–Rhys factor is 9.6. That makes the band 0.42 eV wide at half its height in the cold, and 0.47 eV at 300 K. The two states' parabolas cross 3.1 eV up, which is the classical barrier to capture without light. Any error in HSE06's gap passes into these energies. Stiff modes rule the phonons' mean energy, so the Huang–Rhys factor is a lower bound. In our tests in GaN, this method's emission peaks were 0.15 to 0.9 eV too low.", "Much of the conduction-band bottom lies on La, whose 4f levels r²SCAN misplaces, so the defect's levels are less sure than usual.", "By this method a hole also traps itself in the perfect crystal, by 0.42 eV, so no more than the rest of its depth binds it to the defect.", "With the Fermi level at the valence-band top, the formation energy is 3.13 eV at a charge of +1. By these runs that charge is never stable, and in a larger cell the defect may not keep it.", "O₂ is taken as no richer than at 1000 K and 1 bar, and all else is at 0 K. With the Fermi level less than 1.14 eV below the conduction-band bottom its energy is below zero, so it would form until it had pushed the Fermi level back.", "HSE06 often makes so wide a gap too narrow, by a few tenths of an eV or, in the widest, by over 2 eV, so levels may lie further from one edge or both than is given, and one just inside the true gap may be missed. The edges' error also passes into the formation energies of charged states, and of those with a shallow or localised carrier."]}, "run_times": {"this_property": ["Our DFT code, r²SCAN single point (4 atoms, 196 k-points): 6 s on 4 vCPUs (AMD EPYC).", "Our DFT code, HSE06 single point with band energies (4 atoms, 196 k-points, bands at 1 k-point): 17 s on 16 vCPUs (AMD EPYC).", "Our DFT code, r²SCAN single point with band energies (4 atoms, 256 k-points, bands at 4 k-points): 6 s on 4 vCPUs (AMD EPYC).", "Our DFT code, r²SCAN DFPT Γ-point phonons, permittivity and Born charges with their ground state (4 atoms, 196 k-points, further k-points of its own for the field's response): 22 s on 4 vCPUs (AMD EPYC).", "pydefect, finite-size charge corrections, 10 runs: 2 to 3 s each on 4 vCPUs (AMD EPYC), summing to 23 s.", "Its runs, timed or not, include those on the perfect crystal, and any on an element, but not those behind its hull of competing phases."]}}